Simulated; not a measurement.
{"formula": "K2Mn(OH)6", "space_group": "R-3", "property": "electric field gradients and quadrupole couplings", "method": {"name": "r²SCAN+U (U = 1.7 eV on Mn)", "program": "dft", "known_error": "In our tests on 74 crystals, none a known magnet or with a U, 83 quadrupole couplings lay typically 10% from the measured ones, but small ones can be far off, and in four salts with nearly degenerate d orbitals Fe's Mössbauer splittings were mostly 1.6 to 3 times too large."}, "notes": ["The gradients are for atoms at rest. Vzz is the tensor's principal value of largest size. A coupling is the size of eQVzz/h, for the isotope's tabulated quadrupole moment Q (Stone, IAEA, INDC(NDS)-0833, 2021).", "The gradients are those of the magnetic state, whose order, uneven filling of the orbitals or slight distortion can give a site a gradient or an asymmetry that the structure's symmetry forbids. Where it makes a site's atoms differ, the largest is given. An NQR line leaves out the hyperfine field of that order, which would split it.", "Our tests had no ²H. Where water or a CH₃, NH₃ or NH₄ group turns, a measured coupling is an average, and can be far smaller.", "The remaining notes are on the crystal's structure and ground state.", "In our tests on oxides, the gap in r²SCAN with a U missed measured ones by 0.5 eV on average, and was about as often too wide as too narrow.", "r²SCAN+U can choose the wrong magnetic order, or give one to a crystal that really has none."], "caution": "Some of these results are doubtful; see the notes after them.", "values": {"sites": {"K": {"Vzz_1e21_V_per_m2": -0.57, "asymmetry": 0.0, "isotope": "39K", "quadrupole_coupling_size_MHz": 0.831, "highest_NQR_line_MHz": 0.415}, "Mn": {"Vzz_1e21_V_per_m2": -0.64, "asymmetry": 0.0, "Vzz_axis": "along c", "isotope": "55Mn", "quadrupole_coupling_size_MHz": 5.12, "highest_NQR_line_MHz": 1.54}, "O": {"Vzz_1e21_V_per_m2": -10.8, "asymmetry": 0.98, "isotope": "17O", "quadrupole_coupling_size_MHz": 6.69, "highest_NQR_line_MHz": 1.78}, "H": {"Vzz_1e21_V_per_m2": 3.79, "asymmetry": 0.04, "isotope": "2H", "quadrupole_coupling_size_MHz": 0.262, "highest_NQR_line_MHz": 0.199}}}, "structure": {"cell": {"a": 6.353, "c": 12.38}, "sites": [["K", "6c", 0, 0, 0.2885], ["Mn", "3a", 0, 0, 0], ["O", "18f", 0.0556, 0.4699, 0.7554], ["H", "18f", 0.0229, 0.5784, 0.7988]], "relaxed_in": "r²SCAN+U (U = 1.7 eV on Mn)", "starting_structure": "a calculated one from the Open Quantum Materials Database"}, "ground_state": {"method": "r²SCAN+U", "program": "dft", "energy_above_hull_meV_per_atom": 0, "magnetic_order": "antiferromagnetic"}, "notes_on_the_results": {"notes": ["By Löwdin's projections, Mn's d orbitals hold 4.91 electrons, and dxy + dx²−y² − (dxz + dyz)/2 − dz² is −0.03, with z along the axis of Vzz. These counts move charge from anions to cations, so they compare only between sites with like neighbours, and to about 0.03 electron. A positive imbalance makes Vzz more positive, but uneven p orbitals, which aren't counted, often outweigh it.", "Where the asymmetry is near 1, Vzz's sign and axis say little."]}, "run_times": {"this_property": ["r²SCAN+U single point with electric field gradients (30 atoms, 200 k-points, spin-polarised): 34 s on 16 vCPUs (Intel Xeon).", "r²SCAN+U single point (30 atoms, 200 k-points, spin-polarised): 30 s on 16 vCPUs (Intel Xeon).", "Together these used 17 vCPU-minutes."]}}